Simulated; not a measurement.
{"formula": "MgAu4Zn2Ga", "space_group": "R-3m", "property": "electric field gradients and quadrupole couplings", "method": {"name": "r²SCAN", "program": "dft", "known_error": "In our tests on 74 crystals, 83 quadrupole couplings of various elements lay typically 10% from the measured ones, and within 25% four times in five, though small ones can be far off."}, "notes": ["Spin–orbit coupling is left out, which can move the gradients at and beside Au. In our tests it moved some heavy elements' by next to nothing, and Bi's in Bi₂Se₃ by over half."], "caution": "Some of these results are doubtful; see the notes after them.", "values": {"sites": null}, "structure": {"cell": {"a": 4.509, "c": 22.224}, "sites": [["Mg", "3a", 0, 0, 0], ["Au", "6c", 0, 0, 0.1265], ["Au", "6c", 0, 0, 0.3785], ["Zn", "6c", 0, 0, 0.2546], ["Ga", "3b", 0, 0, 0.5]], "relaxed_in": "r²SCAN", "starting_structure": "a calculated one from the Alexandria database"}, "ground_state": {"method": "r²SCAN", "program": "dft", "energy_above_hull_meV_per_atom": 60, "magnetic_order": "none"}, "notes_on_the_results": {"notes": ["The gradients are for atoms at rest. Vzz is the tensor's principal value of largest size, in 10²¹ V/m², and η its asymmetry. C_Q is the size of eQVzz/h, for ¹⁹⁷Au, which has spin 3/2 and Q = +547 mb (Stone, IAEA, INDC(NDS)-0833, 2021). A site's number counts its element's sites in the structure's order. None is given as a value, since a gradient at Au didn't settle.", "The gradient at Au1 didn't settle, since its Vzz of about +1.55 changes by 0.46 on a coarser mesh of k-points.", "At Au2, Vzz = −0.45 along c (along its bonds to Ga and Zn) and η = 0, so ¹⁹⁷Au has C_Q = 6.02 MHz and its NQR line at 3.01 MHz. A coarser mesh of k-points changes it by 11%.", "By Löwdin's projections, Au2's d orbitals hold 9.78 electrons, and dxy + dx²−y² − (dxz + dyz)/2 − dz² is +0.03, with z along the axis of Vzz. These counts move charge from anions to cations, so they compare only between sites with like neighbours, and to about 0.03 electron. A positive imbalance makes Vzz more positive, but uneven p orbitals, which aren't counted, often outweigh it.", "Vzz at other sites: Mg −0.09, Zn +0.87, Ga −0.29.", "At another element's site that isn't called unsure, a coarser mesh of k-points may change the gradient by up to a quarter, or by 0.04 × 10²¹ V/m² where it is small."]}, "run_times": {"this_property": ["r²SCAN single point with electric field gradients (8 atoms, 2,916 k-points, 800 eV cutoff): 38 s on 16 vCPUs (AMD EPYC).", "r²SCAN single point with electric field gradients (8 atoms, 1,372 k-points, 800 eV cutoff): 76 s on 4 vCPUs (AMD EPYC).", "r²SCAN single point (8 atoms, 864 k-points): 29 s on 4 vCPUs (AMD EPYC).", "Together these used 17 vCPU-minutes."]}}